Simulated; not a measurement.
{"material": "ScPd3", "structure_type": "space group Pm-3m", "space_group": "Pm-3m (221)", "method": "Plane-wave PAW DFT, on a perfect, fully ordered crystal. r²SCAN, PBEsol and RPBE each relaxed it at 0 K within its space group, and searched its primitive cell for a lower electronic or magnetic state. Each keeps its own lattice. The main method is r²SCAN, whose lattice and moments any further method takes, with no such search. Spin–orbit coupling is left out unless it's named. Each film or square line is a flawless single crystal at 295 K, with the bulk's bands, and with walls that are assumed to scatter every electron diffusely. Grain boundaries, liners, surface states and confinement are left out, so the narrowest widths only show that model's limit. It's solved in the relaxation-time approximation, in which each state takes the transport time of the nearest patch of the Fermi surface in the bulk's full Boltzmann solution for scattering by phonons. A mean is over 192 evenly spread orientations, as for long grains in series.", "lab_check": "This model passed its lab check on elemental metals' films. With diffuse faces the main method differed from 16 measured rises in resistivity of thin single-crystal films, of 6 elemental metals and nearly all from one laboratory, by 39% on average (12 too low), where our limit for passing is 50%, and gave about half of the one magnet's. It differed from 12 less certain values by a factor of 1.5 on average. An earlier study of this model missed a stricter limit on more films. Lines are unchecked. No compound has a firm check.", "conventional_cell_by_method": {"r²SCAN": {"a_A": 3.9737}, "PBEsol": {"a_A": 3.9422}, "RPBE": {"a_A": 4.0452}}, "primitive_cell_in_r²SCAN": {"vectors_A": [[3.9737, 0.0, 0.0], [0.0, 3.9737, 0.0], [0.0, 0.0, 3.9737]], "fractional_sites": [["Sc", 0.0, 0.0, 0.0], ["Pd", 0.0, 0.5, 0.5], ["Pd", 0.5, 0.0, 0.5], ["Pd", 0.5, 0.5, 0.0]]}, "largest_difference_from_a_fuller_solution_on_the_Cartesian_axes_at_5_to_20_nm_percent": {"r²SCAN": 0.3, "PBEsol": 0.1, "RPBE": 0.5, "r²SCAN with spin–orbit coupling": 0.2}, "widths_nm": [2, 3, 4, 5, 7, 10, 15, 20, 30, 50], "mean_resistivity_uohm_cm": {"r²SCAN": {"bulk": 11.1, "film": [43.1, 34.0, 29.0, 25.9, 22.1, 19.0, 16.5, 15.2, 13.8, 12.7], "line": [77.6, 56.6, 45.9, 39.4, 31.8, 25.9, 21.1, 18.7, 16.2, 14.1]}, "PBEsol": {"bulk": 11.4, "film": [42.4, 33.5, 28.7, 25.7, 22.0, 19.1, 16.6, 15.3, 14.0, 12.9], "line": [74.4, 54.6, 44.4, 38.2, 31.0, 25.5, 21.0, 18.6, 16.3, 14.3]}, "RPBE": {"bulk": 12.5, "film": [45.9, 36.3, 31.1, 27.8, 23.8, 20.7, 18.0, 16.6, 15.2, 14.0], "line": [81.4, 59.7, 48.6, 41.8, 33.9, 27.7, 22.8, 20.2, 17.6, 15.5]}, "r²SCAN with spin–orbit coupling": {"bulk": 11.9, "film": [43.9, 34.7, 29.7, 26.5, 22.7, 19.7, 17.1, 15.8, 14.4, 13.4], "line": [78.7, 57.5, 46.7, 40.1, 32.4, 26.5, 21.7, 19.3, 16.8, 14.7]}}, "least_and_most_of_the_orientations_tried_in_r²SCAN_uohm_cm": {"film": {"5 nm": [18.4, 31.8], "10 nm": [14.9, 22.7], "20 nm": [13.0, 17.3]}, "line": {"5 nm": [26.9, 43.2], "10 nm": [18.8, 28.2], "20 nm": [14.8, 20.1]}}, "by_top_face_in_r²SCAN_uohm_cm": {"(001), with the current along [100]": {"film": {"5 nm": 19.4, "10 nm": 15.2, "20 nm": 13.0}, "line": {"5 nm": 27.0, "10 nm": 19.0, "20 nm": 14.9}}, "(001), with the current at right angles to [100]": {"film": {"5 nm": 19.4, "10 nm": 15.2, "20 nm": 13.0}, "line": {"5 nm": 27.0, "10 nm": 19.0, "20 nm": 14.9}}, "(110), with the current along [001]": {"film": {"5 nm": 18.4, "10 nm": 14.9, "20 nm": 13.0}, "line": {"5 nm": 26.9, "10 nm": 18.8, "20 nm": 14.8}}, "(110), with the current at right angles to [001]": {"film": {"5 nm": 31.5, "10 nm": 22.7, "20 nm": 17.3}, "line": {"5 nm": 41.8, "10 nm": 27.1, "20 nm": 19.3}}, "(111), with the current along [10-1]": {"film": {"5 nm": 30.7, "10 nm": 21.7, "20 nm": 16.5}, "line": {"5 nm": 42.3, "10 nm": 27.5, "20 nm": 19.5}}, "(111), with the current at right angles to [10-1]": {"film": {"5 nm": 30.7, "10 nm": 21.7, "20 nm": 16.5}, "line": {"5 nm": 40.7, "10 nm": 26.6, "20 nm": 19.1}}}, "mean_resistivity_of_a_10_nm_line": {"range_across_methods_as_percent_of_their_mean": 8.6, "over_copper's_in_the_same_functional": {"r²SCAN": 3.19, "PBEsol": 3.17, "RPBE": 3.19, "r²SCAN with spin–orbit coupling": 3.26}}, "mean_resistivity_of_a_5_nm_line": {"range_across_methods_as_percent_of_their_mean": 8.8, "over_copper's_in_the_same_functional": {"r²SCAN": 2.72, "PBEsol": 2.66, "RPBE": 2.71, "r²SCAN with spin–orbit coupling": 2.76}}, "run_times": ["r²SCAN relaxation of the crystal, with a search for lower electronic states, in the DFT code (4 atoms): 29 s on 32 vCPUs (AMD EPYC 9755).", "PBEsol relaxation of the crystal, with a search for lower electronic states, in the DFT code (4 atoms): 62 s on 32 vCPUs (AMD EPYC 9755).", "RPBE relaxation of the crystal, with a search for lower electronic states, in the DFT code (4 atoms): 40 s on 32 vCPUs (Intel Xeon).", "r²SCAN phonons and phonon-limited resistivity, in the DFT code (4 atoms): 577 s on 32 vCPUs (AMD EPYC 9755).", "PBEsol phonons and phonon-limited resistivity, in the DFT code (4 atoms): 370 s on 32 vCPUs (Intel Xeon).", "RPBE phonons and phonon-limited resistivity, in the DFT code (4 atoms): 46 s on one H100.", "r²SCAN with spin–orbit coupling phonons and phonon-limited resistivity, in the DFT code (4 atoms): 1,098 s on 32 vCPUs (AMD EPYC)."]}